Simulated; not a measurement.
{"material": "amorphous B₆₁C₂₁N₁₈ at 2.033 g/cm³", "family": "covalent amorphous films", "design": {"base": "B", "second": "C", "second_percent": 21, "third": "N", "third_percent": 18, "fourth": null, "fourth_percent": 0, "packing": 67}, "nominal_atomic_percent": {"B": 61.0, "C": 21.0, "N": 18.0}, "method": "One cell of this glass, which learned potentials quenched from the melt and DFT then relaxed. One cell's values scatter about the glass's. Springs hindered gas molecules from forming while it was hot, and where there is Si they also hinder any O from bonding to C or H. The density is an input. So fast a quench leaves far more dangling bonds than a real film has, and the composition may really crystallise or unmix. VASP then calculated the cells in r²SCAN+rVV10 at one k-point, without spin. A cell counts as relaxed if no force is over 0.15 eV/Å. A learned potential proposes how the ions follow a strain or a field, and directions in which it slides are pinned. That can leave one cell's modulus a fifth too high. The moduli are Voigt's averages, an upper bound. Neighbours are counted within 0.4 Å of the sum of their covalent radii but not across four-membered rings, and their means are over the atoms other than hydrogen. The mean bond length averages each kind of bond's median, and leaves out bonds to hydrogen. The formation energy is from the elements' crystals and molecules, whose runs had their own cutoff and k-meshes, with no correction. The electrons' responses are plain r²SCAN's. The spectrum is of independent electrons on a finer mesh, with the empty bands raised by HSE06's shift. The index is at 633 nm, from ε∞ in a finite field, with that spectrum's dispersion. A defect's absorption can pull a cell's index below √ε∞.", "check_against_measurements": {"summary": "Against measurements on deposited films, at their measured densities, this method's mean error, and its root-mean-square error in a change, were: Young's modulus 15% high and 31% (9 cases, and 4 with no value); index 31% high and 76% (10 cases, and 7 with no value); dielectric constant κ 4% low and 23% (13 cases, and 1 with no value). Over amorphous materials of all sorts, they were 1% high and 2% for 50 bond lengths, and 1% high and 13% for 53 coordination numbers. The index did no better than predicting no change. No formation energy or thermal conductivity was compared.", "properties": {"Young's modulus": {"bar": "missed, with an error in a change of 31%, against a bar of 22% and 143% for predicting no change", "least_change_taken_as_resolved": "37%"}, "dielectric constant κ": {"bar": "missed, with an error in a change of 23%, against a bar of 15% and 40% for predicting no change", "least_change_taken_as_resolved": "27%"}, "mean bond length": {"bar": "missed, with an error in a change of 2.7% among films, against a bar of 2% and 22% for predicting no change", "least_change_taken_as_resolved": "4%"}, "mean coordination number": {"bar": "missed, with an error in a change of 13% (15% among films), against a bar of 10% and 69% for predicting no change", "least_change_taken_as_resolved": "17%"}}, "failed": {"refractive index": "an error in a change of 76%, against a bar of 3.5% and 18% for predicting no change"}}, "atoms_in_the_cell": {"B": 60, "C": 21, "N": 18}, "density_g_per_cm3": 2.033, "youngs_modulus_gpa": 199.73, "mean_coordination": 3.636, "mean_bond_length_angstrom": 1.606, "formation_energy_ev_per_atom": -0.106, "pressure_gpa": -3.57, "bulk_modulus_gpa": 135.768, "shear_modulus_gpa": 79.586, "hse06_gap_between_levels_at_gamma_ev": 0.682, "failures": ["It gave no response to a field. The electrons didn't reach self-consistency."], "structure_from_the_learned_potential": {"cubic_cell_side_angstrom": 9.802, "positions_angstrom": {"B": [[8.125, 6.082, 1.594], [1.439, 7.634, 2.514], [8.294, 9.488, 2.184], [8.869, 0.821, 7.873], [5.554, 1.542, 3.447], [9.545, 1.069, 6.264], [8.9, 0.275, 3.621], [2.311, 9.459, 4.04], [5.679, 9.125, 7.094], [9.134, 6.468, 8.927], [1.465, 9.771, 7.884], [3.212, 9.043, 6.38], [6.348, 8.966, 4.728], [8.236, 6.757, 3.308], [6.576, 0.463, 9.312], [0.278, 2.604, 2.802], [9.197, 1.15, 2.273], [0.107, 0.143, 4.908], [6.125, 6.866, 0.119], [0.031, 4.916, 8.003], [7.501, 8.477, 3.453], [7.319, 2.226, 0.101], [8.219, 4.634, 0.613], [3.58, 0.688, 1.997], [4.31, 7.983, 5.178], [1.555, 3.658, 0.658], [6.64, 7.252, 2.406], [4.547, 3.692, 3.47], [1.846, 6.165, 0.43], [4.613, 2.234, 0.12], [8.736, 7.442, 0.479], [1.044, 8.514, 5.33], [6.177, 9.119, 2.757], [5.098, 5.143, 6.823], [8.239, 2.043, 3.605], [2.316, 1.335, 0.018], [2.047, 8.688, 0.184], [5.062, 4.748, 9.116], [0.863, 2.457, 8.293], [8.069, 0.348, 6.383], [1.534, 7.35, 8.022], [3.439, 1.83, 4.893], [2.364, 4.308, 4.45], [1.129, 4.997, 2.673], [4.543, 7.146, 7.856], [3.301, 4.519, 8.895], [1.613, 6.596, 4.934], [9.548, 6.948, 1.968], [7.063, 5.336, 5.168], [0.884, 0.96, 3.263], [4.733, 9.481, 4.253], [6.664, 3.208, 2.149], [9.407, 4.613, 4.4], [9.722, 8.649, 1.308], [0.927, 7.066, 6.407], [5.45, 5.267, 1.753], [1.445, 3.347, 6.358], [0.764, 2.147, 4.562], [8.745, 0.309, 0.777], [4.066, 6.128, 3.604]], "C": [[4.486, 8.168, 6.698], [5.323, 6.443, 2.719], [2.121, 0.211, 2.562], [1.096, 5.192, 4.285], [6.769, 9.526, 6.07], [2.177, 2.839, 5.181], [9.287, 3.041, 4.207], [1.756, 8.543, 6.896], [4.951, 0.216, 2.772], [3.408, 0.212, 5.09], [5.492, 7.797, 8.937], [1.96, 7.893, 3.998], [0.586, 1.182, 7.529], [8.226, 5.638, 4.369], [4.231, 5.531, 7.949], [1.259, 6.263, 1.845], [5.877, 9.084, 8.644], [3.205, 7.136, 4.449], [0.261, 6.428, 7.616], [1.587, 8.889, 1.636], [8.125, 0.939, 9.256]], "N": [[7.593, 3.384, 0.954], [5.971, 1.693, 0.007], [5.69, 5.49, 0.329], [6.071, 4.998, 5.971], [7.274, 7.221, 0.936], [6.859, 2.199, 3.158], [2.153, 0.06, 9.14], [0.725, 3.725, 7.461], [3.562, 1.487, 0.804], [1.013, 3.686, 2.0], [2.046, 7.353, 9.371], [8.873, 5.009, 9.108], [5.432, 3.943, 2.329], [2.188, 4.814, 9.766], [4.515, 2.379, 4.087], [4.337, 3.493, 9.209], [1.465, 2.466, 9.589], [3.634, 4.713, 3.855]]}}, "structure_relaxed_by_dft": {"cubic_cell_side_angstrom": 9.802, "positions_angstrom": {"B": [[8.231, 6.032, 1.523], [1.616, 7.623, 2.571], [8.065, 9.639, 2.271], [8.866, 0.772, 7.86], [5.577, 1.653, 3.48], [9.494, 0.889, 6.258], [9.322, 9.701, 3.321], [2.245, 9.528, 4.189], [5.662, 9.101, 7.143], [9.192, 6.526, 8.998], [1.466, 9.78, 7.897], [3.205, 9.078, 6.415], [6.226, 8.609, 4.854], [8.253, 6.757, 3.449], [6.551, 0.442, 9.302], [0.225, 2.648, 2.756], [9.25, 1.199, 2.194], [0.188, 0.061, 4.816], [6.189, 6.765, 0.079], [0.064, 4.938, 8.006], [7.218, 8.133, 3.555], [7.301, 2.204, 0.029], [8.245, 4.593, 0.594], [3.656, 0.7, 2.081], [4.614, 7.906, 5.199], [1.529, 3.685, 0.652], [6.359, 7.382, 2.239], [4.506, 3.746, 3.415], [1.855, 6.184, 0.47], [4.589, 2.226, 0.11], [8.751, 7.484, 0.589], [1.153, 8.534, 5.339], [6.386, 9.215, 2.661], [5.036, 5.132, 6.85], [8.3, 2.248, 3.385], [2.294, 1.341, 0.066], [2.055, 8.712, 0.239], [5.054, 4.685, 9.034], [0.865, 2.462, 8.274], [7.99, 0.274, 6.35], [1.552, 7.356, 8.084], [3.424, 1.91, 4.897], [2.342, 4.36, 4.417], [1.104, 5.022, 2.692], [4.524, 7.137, 7.876], [3.271, 4.534, 8.885], [1.333, 6.655, 4.93], [9.544, 6.919, 2.024], [7.059, 5.37, 5.25], [0.94, 1.001, 3.193], [4.586, 9.508, 4.317], [6.621, 3.205, 2.051], [9.386, 4.577, 4.455], [9.634, 8.701, 1.653], [0.932, 7.091, 6.465], [5.414, 5.2, 1.604], [1.401, 3.366, 6.311], [0.814, 2.21, 4.435], [8.76, 0.346, 0.794], [4.083, 6.179, 3.465]], "C": [[4.4, 8.202, 6.765], [5.218, 6.431, 2.468], [2.22, 0.216, 2.647], [1.021, 5.221, 4.314], [6.695, 9.455, 6.054], [2.179, 2.908, 5.131], [9.291, 3.024, 4.245], [1.746, 8.531, 6.941], [5.06, 0.265, 2.935], [3.386, 0.32, 5.178], [5.533, 7.715, 8.921], [2.093, 7.816, 4.089], [0.578, 1.17, 7.5], [8.222, 5.599, 4.428], [4.149, 5.534, 7.945], [1.287, 6.286, 1.893], [5.886, 9.033, 8.683], [3.488, 7.329, 4.287], [0.302, 6.446, 7.675], [1.689, 8.894, 1.729], [8.092, 0.896, 9.22]], "N": [[7.583, 3.351, 0.885], [5.945, 1.695, 9.751], [5.776, 5.383, 0.205], [6.02, 5.067, 6.003], [7.281, 7.125, 0.974], [6.878, 2.273, 3.115], [2.119, 0.071, 9.172], [0.713, 3.724, 7.45], [3.567, 1.466, 0.841], [0.959, 3.732, 1.99], [2.066, 7.375, 9.423], [8.928, 5.051, 9.126], [5.361, 3.909, 2.22], [2.189, 4.837, 9.799], [4.518, 2.466, 4.097], [4.286, 3.463, 9.143], [1.453, 2.476, 9.591], [3.585, 4.789, 3.783]]}}, "run_times": ["melt and quenches on learned NEPs in LAMMPS, and an anneal on PET-MAD-S 1.6, 6 runs (99 to 101 atoms): 5,552 to 5,737 s each on 4 vCPUs (AMD EPYC).", "r²SCAN+rVV10 relaxation in VASP, 6 runs (99 to 101 atoms): 364 to 812 s each on 16 vCPUs (AMD EPYC, Intel Xeon).", "r²SCAN response to a field in VASP, 2 runs (99 to 101 atoms): 940 to 1,188 s each on 16 vCPUs (AMD EPYC, Intel Xeon).", "r²SCAN response to a field in VASP (again, by damped steps, as the Born charges had missed their sum rule) (99 atoms): 3,797 s on 16 vCPUs (AMD EPYC).", "r²SCAN+rVV10 force constants in VASP, with no result: 470 s on 16 vCPUs (AMD EPYC).", "r²SCAN+rVV10 elastic constants in VASP, 6 runs (99 to 101 atoms): 669 to 1,065 s each on 16 vCPUs (AMD EPYC, Intel Xeon).", "HSE06 levels in VASP, 4 runs (99 to 101 atoms): 57 to 91 s each on 16 vCPUs (AMD EPYC, Intel Xeon).", "r²SCAN optical spectrum in VASP, 4 runs (99 to 101 atoms): 222 to 393 s each on 16 vCPUs (AMD EPYC, Intel Xeon).", "r²SCAN response to a field in VASP, with no result, 2 runs: 2,737 to 2,810 s each on 16 vCPUs (AMD EPYC).", "r²SCAN+rVV10 force constants in VASP (101 atoms): 579 s on 16 vCPUs (AMD EPYC)."]}